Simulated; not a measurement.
{"formula": "BaLaAgS3", "space_group": "Pnma", "property": "orbital make-up of the electronic states", "method": {"name": "r²SCAN+rVV10, with Löwdin's projections of the states", "program": "our DFT code", "known_error": "In our tests on 61 crystals, our DFT code and VASP agreed within 0.05 eV on a centre and 1 point on a share nine times in ten, but another choice of orbitals often changes a share by 10 to 60% of itself, and typically moves a centre by 0.1 eV, or by 0.3 for an early metal's d and 0.7 for a metal's p."}, "notes": ["Our DFT code projects the states on free atoms' orbitals, made orthogonal by Löwdin's method, and our own script averages over energy, so counts and shares are approximate.", "A shell's centre is the mean energy of the middle 80% of its filled states, over all its element's atoms, and its marks are the means around their 10% and 90% points. Its count includes its share of the bonds, so a formally empty shell has one too.", "Energies are from the valence-band top, and states are counted down to −12 eV, or −17 for Ba 5p, La 5d and S 3p. A shell may have gaps between its marks, so its centre is a mean and needn't be a level. Weight in a distant band can pull a mark far out, and the centre too.", "The shares of the highest filled and the lowest empty state are means over any states that are degenerate with them. Those within 0.3 eV can differ, since a flatter band nearby can outweigh that state.", "The rest of the states lies in shells that aren't named, such as most elements' outer s, or in no orbital, as between the atoms. Most metals' empty p shells aren't projected on, so their neighbours' counts and shares take in part of that weight.", "The empty d shell of Ba is projected on for the shares, and not for the counts.", "The d shells of Ba and La are wide enough to take in part of the neighbours' states, so their weight in the filled states can be too high.", "The f shell of La is empty in the free atom, so its count is mixed in from other states, and its weight in the filled states depends much on the projection.", "r²SCAN puts the empty f levels of La too low, so their share of the lowest empty states can be too high.", "These states are calculated without spin–orbit coupling, which would split Ba 5p.", "The remaining notes are on the crystal's structure and ground state.", "r²SCAN+rVV10 puts Cu's and Ag's filled d levels too high, so such a compound's gap is typically 0.6 to 1.1 eV too narrow, and can close."], "caution": "The crystal's structure or ground state is in some doubt; see the notes after the results.", "values": {"filled_shells": {"Ag 4d": {"electrons_per_atom": 9.8, "centre_eV": -3.74, "lower_mark_eV": -4.7, "upper_mark_eV": -1.3}, "Ba 5p": {"electrons_per_atom": 6.0, "centre_eV": -12.44, "lower_mark_eV": -13.1, "upper_mark_eV": -11.3}, "La 5d": {"electrons_per_atom": 1.7, "centre_eV": null, "lower_mark_eV": null, "upper_mark_eV": -1.2}, "La 4f": {"electrons_per_atom": 0.2, "centre_eV": -1.42, "lower_mark_eV": -4.2, "upper_mark_eV": -0.4}, "S 3p": {"electrons_per_atom": 5.0, "centre_eV": -2.2, "lower_mark_eV": -4.4, "upper_mark_eV": -0.6}}, "shares_within_0.3_eV_of_the_valence_band_top_percent": {"S 3p": 70, "Ag 4d": 18, "Ba 5d": 4, "La 5d": 2, "La 4f": 2, "the rest": 3}, "shares_within_0.3_eV_of_the_conduction_band_bottom_percent": {"La 5d": 45, "Ba 5d": 34, "S 3p": 7, "La 4f": 6, "Ag 4d": 3, "the rest": 6}, "shares_of_the_highest_filled_state_percent": {"S 3p": 74, "Ag 4d": 16, "Ba 5d": 4, "La 5d": 2, "La 4f": 2, "the rest": 3}, "shares_of_the_lowest_empty_state_percent": {"La 5d": 42, "Ba 5d": 37, "S 3p": 7, "Ag 4d": 4, "La 4f": 3, "the rest": 7}}, "structure": {"cell": {"a": 11.448, "b": 4.367, "c": 11.967}, "sites": [["Ag", "4c", 0.2522, 0.25, 0.2163], ["Ba", "4c", 0.1837, 0.25, 0.4993], ["La", "4c", 0.0095, 0.25, 0.8176], ["S", "4c", 0.1017, 0.25, 0.0586], ["S", "4c", 0.2766, 0.25, 0.8127], ["S", "4c", 0.4598, 0.25, 0.149]], "relaxed_in": "r²SCAN+rVV10", "starting_structure": "a calculated one from the Open Quantum Materials Database"}, "ground_state": {"method": "r²SCAN+rVV10", "program": "our DFT code", "energy_above_hull_meV_per_atom": 13, "magnetic_order": "none"}, "notes_on_the_results": {"notes": ["Part of La 5d lies far down, among the s bands, which pull its lower mark down to −11.9 eV, and can pull its centre too, which comes out at −3.52 eV, so neither is given as a value.", "The highest energy at which Ba 5p holds most of the states is −12.15 eV, with no empty range between that and the next filled states.", "The remaining notes are on the crystal's structure and ground state.", "The crystal lies 13 meV per atom above another structure of this formula, one from OQMD in space group Pnma too but with its atoms arranged differently."]}, "run_times": {"this_property": ["Our DFT code, r²SCAN+rVV10 single point with density of states, 2 runs (24 atoms, 54 k-points, 325-point k-mesh for the density of states): 81 s to 1.8 min each on 16 vCPUs (Intel Xeon).", "Of these, the runs added for the analysis of the shells (methods run: r²SCAN+rVV10) used 29 vCPU-minutes.", "Of these, the runs added for the analysis of the band edges (methods run: r²SCAN+rVV10) used 22 vCPU-minutes.", "A calculation may also rest on runs that weren't added for it."]}}